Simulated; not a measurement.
{"formula": "Co2MnSi", "space_group": "Fm-3m", "property": "cell", "units": {"volume": "Å³ per atom", "a": "Å"}, "notes": ["A calculated cell leaves out zero-point and thermal expansion, unless its method names them.", "The starting structure is a calculated one from the Materials Project, with 4 atoms in the primitive cell.", "Each ground state has the lowest of a few collinear magnetic orders, which needn't be the real crystal's.", "A method without structure_from relaxed the crystal itself. Its time sums all of its runs on this crystal, with any search of magnetic orders. A method with structure_from starts from that ground state, whose runs its time leaves out, and so does one with relaxed_again_from, which then relaxes the crystal by its own method. Runs on elements and free atoms, which many crystals share, are mostly left out too. Machines differ, so like runs' times can differ severalfold. K-points are counted before symmetry."], "calculated": {"learned potentials": [{"method": "MACE-MPA-0 (a learned potential that was trained on PBE), at its own relaxed structure and not DFT's", "program": "UPET 0.3.1; MACE 0.3.16; ASE 3.30", "calculation": "a look by learned potentials", "values": {"volume": 11.01}, "vCPU_hours": 0.43, "longest_run": "The learned potentials MACE-MPA-0, PET-MAD, PET-OMat and PET-OMATPES, relaxation in each (16 atoms): 33 s on 4 vCPUs (AMD EPYC)", "time_is_shared_with": ["PET-OMATPES", "PET-OMat"]}, {"method": "PET-OMat (a learned potential that was trained on PBE), at its own relaxed structure and not DFT's", "program": "UPET 0.3.1; MACE 0.3.16; ASE 3.30", "calculation": "a look by learned potentials", "values": {"volume": 11.15}, "vCPU_hours": 0.43, "longest_run": "The learned potentials MACE-MPA-0, PET-MAD, PET-OMat and PET-OMATPES, relaxation in each (16 atoms): 33 s on 4 vCPUs (AMD EPYC)", "time_is_shared_with": ["PET-OMATPES", "MACE-MPA-0"]}, {"method": "PET-OMATPES (a learned potential that was trained on r²SCAN), at its own relaxed structure and not DFT's", "program": "UPET 0.3.1; MACE 0.3.16; ASE 3.30", "calculation": "a look by learned potentials", "values": {"volume": 10.87}, "vCPU_hours": 0.43, "longest_run": "The learned potentials MACE-MPA-0, PET-MAD, PET-OMat and PET-OMATPES, relaxation in each (16 atoms): 33 s on 4 vCPUs (AMD EPYC)", "time_is_shared_with": ["PET-OMat", "MACE-MPA-0"]}], "the local density approximation": [{"method": "LDA", "program": "our DFT code", "values": {"volume": 10.44, "a": 5.507}, "magnetic_order": "ferromagnetic", "vCPU_hours": 0.36, "longest_run": "Our DFT code, LDA single point (8 atoms, 512 k-points, spin-polarised, light settings): 52 s on 4 vCPUs (Intel Xeon)"}], "GGAs": [{"method": "AM05", "program": "VASP 6.6.1", "values": {"volume": 10.7, "a": 5.553}, "magnetic_order": "ferromagnetic"}, {"method": "BLYP", "program": "our DFT code", "values": {"volume": 11.62, "a": 5.707}, "magnetic_order": "ferromagnetic", "vCPU_hours": 0.78, "longest_run": "Our DFT code, BLYP relaxation (8 atoms, 392 k-points, spin-polarised, 9 steps): 80 s on 4 vCPUs (Intel Xeon)"}, {"method": "PBE", "program": "VASP 6.6.1", "values": {"volume": 11.15, "a": 5.63}, "magnetic_order": "ferromagnetic"}, {"method": "PBE", "program": "our DFT code", "values": {"volume": 11.14, "a": 5.628}, "magnetic_order": "ferromagnetic", "vCPU_hours": 0.72, "longest_run": "Our DFT code, PBE relaxation (8 atoms, 400 k-points, spin-polarised, 13 steps): 1.8 min on 4 vCPUs (Intel Xeon)"}, {"method": "PBEsol", "program": "our DFT code", "values": {"volume": 10.74, "a": 5.56}, "magnetic_order": "ferromagnetic", "vCPU_hours": 0.45, "longest_run": "Our DFT code, PBEsol relaxation (8 atoms, 490 k-points, spin-polarised, 10 steps): 87 s on 4 vCPUs (Intel Xeon)"}, {"method": "PBEsol", "program": "VASP 6.6.1", "values": {"volume": 10.76, "a": 5.562}, "magnetic_order": "ferromagnetic"}, {"method": "revPBE", "program": "our DFT code", "values": {"volume": 11.33, "a": 5.659}, "magnetic_order": "ferromagnetic", "vCPU_hours": 0.74, "longest_run": "Our DFT code, revPBE relaxation (4 atoms, 17×17×17 k-mesh, spin-polarised, 5 steps): 57 s on 4 vCPUs (Intel Xeon)"}, {"method": "RPBE", "program": "our DFT code", "values": {"volume": 11.4, "a": 5.671}, "magnetic_order": "ferromagnetic", "vCPU_hours": 0.76, "longest_run": "Our DFT code, RPBE relaxation (8 atoms, 392 k-points, spin-polarised, 12 steps): 1.7 min on 4 vCPUs (Intel Xeon)"}], "GGAs with dispersion forces": [{"method": "BEEF-vdW", "program": "VASP 6.6.1", "values": {"volume": 11.24, "a": 5.644}, "magnetic_order": "ferromagnetic"}, {"method": "optB86b-vdW", "program": "VASP 6.6.1", "values": {"volume": 10.96, "a": 5.597}, "magnetic_order": "ferromagnetic"}, {"method": "optB88-vdW", "program": "VASP 6.6.1", "values": {"volume": 11.14, "a": 5.627}, "magnetic_order": "ferromagnetic"}, {"method": "PBE+D3", "program": "our DFT code", "values": {"volume": 10.82, "a": 5.574}, "magnetic_order": "ferromagnetic", "vCPU_hours": 0.44, "longest_run": "Our DFT code, PBE+D3 relaxation (8 atoms, 490 k-points, spin-polarised, 9 steps): 66 s on 4 vCPUs (Intel Xeon)"}, {"method": "rev-vdW-DF2", "program": "VASP 6.6.1", "values": {"volume": 10.98, "a": 5.6}, "magnetic_order": "ferromagnetic"}, {"method": "revPBE+D3", "program": "our DFT code", "values": {"volume": 10.7, "a": 5.552}, "magnetic_order": "ferromagnetic", "vCPU_hours": 0.58, "longest_run": "Our DFT code, revPBE+D3 relaxation (8 atoms, 490 k-points, spin-polarised, 8 steps): 59 s on 4 vCPUs (Intel Xeon)"}, {"method": "rVV10", "program": "VASP 6.6.1", "values": {"volume": 11.26, "a": 5.648}, "magnetic_order": "ferromagnetic"}, {"method": "vdW-DF-cx", "program": "VASP 6.6.1", "values": {"volume": 10.83, "a": 5.576}, "magnetic_order": "ferromagnetic"}, {"method": "vdW-DF2", "program": "VASP 6.6.1", "values": {"volume": 11.82, "a": 5.74}, "magnetic_order": "ferromagnetic"}, {"method": "vdW-DF3-opt2", "program": "VASP 6.6.1", "values": {"volume": 10.94, "a": 5.594}, "magnetic_order": "ferromagnetic"}], "meta-GGAs": [{"method": "LAK", "program": "VASP 6.6.1", "values": {"volume": 11.32, "a": 5.658}, "magnetic_order": "ferromagnetic"}, {"method": "MS2", "program": "VASP 6.6.1", "notes": ["In our tests on magnetic metals, MS2's runs in VASP on one structure settled in states up to 0.17 eV per atom apart."], "values": {"volume": 10.86, "a": 5.58}, "magnetic_order": "ferromagnetic"}, {"method": "OFR2", "program": "VASP 6.6.1", "values": {"volume": 10.77, "a": 5.565}, "magnetic_order": "ferromagnetic"}, {"method": "revTPSS", "program": "VASP 6.6.1", "values": {"volume": 10.75, "a": 5.562}, "magnetic_order": "ferromagnetic"}, {"method": "r²SCAN", "program": "our DFT code", "values": {"volume": 10.88, "a": 5.584}, "magnetic_order": "ferromagnetic", "vCPU_hours": 0.42, "H100_GPU_hours": 0.00085, "longest_run": "Our DFT code, r²SCAN single point (8 atoms, 512 k-points, spin-polarised, light settings): 76 s on 4 vCPUs (AMD EPYC 9R45)"}, {"method": "r²SCAN", "program": "VASP 6.6.1", "values": {"volume": 10.87, "a": 5.582}, "magnetic_order": "ferromagnetic"}, {"method": "r²SCAN", "program": "ABINIT 10.8.3", "values": {"volume": 10.92, "a": 5.591}, "magnetic_order": "ferromagnetic"}, {"method": "r²SCAN+D3", "program": "our DFT code", "values": {"volume": 10.74, "a": 5.56}, "magnetic_order": "ferromagnetic", "vCPU_hours": 1.1, "longest_run": "Our DFT code, r²SCAN+D3 single point (8 atoms, 512 k-points, spin-polarised, light settings): 6.3 min on 4 vCPUs (Intel Xeon)"}, {"method": "r²SCAN+D4", "program": "our DFT code", "values": {"volume": 10.79, "a": 5.569}, "magnetic_order": "ferromagnetic", "vCPU_hours": 0.57, "longest_run": "Our DFT code, r²SCAN+D4 single point (4 atoms, 9×9×9 k-mesh, spin-polarised, light settings): 71 s on 4 vCPUs (Intel Xeon)"}, {"method": "r²SCAN+rVV10", "program": "our DFT code", "values": {"volume": 10.8, "a": 5.571}, "magnetic_order": "ferromagnetic", "vCPU_hours": 0.61, "longest_run": "Our DFT code, r²SCAN+rVV10 single point (4 atoms, 9×9×9 k-mesh, spin-polarised, light settings): 85 s on 4 vCPUs (Intel Xeon)"}], "hybrid functionals": [{"method": "B3LYP", "program": "our DFT code", "values": {"volume": 11.3, "a": 5.655}, "magnetic_order": "ferromagnetic", "vCPU_hours": 9.2, "H100_GPU_hours": 0.00085, "longest_run": "Our DFT code, B3LYP relaxation (8 atoms, 256 k-points, spin-polarised, 7 steps): 13 min on 16 vCPUs (AMD EPYC)"}, {"method": "HSE06", "program": "our DFT code", "values": {"volume": 10.98, "a": 5.601}, "magnetic_order": "ferromagnetic", "vCPU_hours": 5.7, "H100_GPU_hours": 0.00085, "longest_run": "Our DFT code, HSE06 relaxation (8 atoms, 256 k-points, spin-polarised, 7 steps): 10 min on 16 vCPUs (Intel Xeon)"}, {"method": "HSE06+D3", "program": "our DFT code", "values": {"volume": 10.57, "a": 5.529}, "magnetic_order": "ferromagnetic", "vCPU_hours": 5.5, "longest_run": "Our DFT code, HSE06+D3 relaxation (8 atoms, 256 k-points, spin-polarised, 5 steps): 9.3 min on 16 vCPUs (AMD EPYC)"}, {"method": "HSEsol", "program": "our DFT code", "values": {"volume": 10.66, "a": 5.546}, "magnetic_order": "ferromagnetic", "vCPU_hours": 5.8, "H100_GPU_hours": 0.00085, "longest_run": "Our DFT code, HSEsol relaxation (8 atoms, 256 k-points, spin-polarised, 6 steps): 13 min on 16 vCPUs (Intel Xeon)"}, {"method": "PBE0", "program": "our DFT code", "values": {"volume": 10.94, "a": 5.594}, "magnetic_order": "ferromagnetic", "vCPU_hours": 11, "H100_GPU_hours": 0.00085, "longest_run": "Our DFT code, PBE0 relaxation (8 atoms, 256 k-points, spin-polarised, 8 steps): 23 min on 16 vCPUs (AMD EPYC)"}, {"method": "r²SCAN0", "program": "our DFT code", "values": {"volume": 11.92, "a": 5.757}, "magnetic_order": "antiferromagnetic", "vCPU_hours": 7.8, "H100_GPU_hours": 0.00085, "longest_run": "Our DFT code, r²SCAN0 relaxation (8 atoms, 256 k-points, spin-polarised, 9 steps): 12 min on 16 vCPUs (AMD EPYC)"}, {"method": "r²SCANh", "program": "our DFT code", "values": {"volume": 10.84, "a": 5.577}, "magnetic_order": "ferromagnetic", "vCPU_hours": 3.7, "H100_GPU_hours": 0.00085, "longest_run": "Our DFT code, r²SCANh relaxation (8 atoms, 256 k-points, spin-polarised, 5 steps): 6.3 min on 16 vCPUs (AMD EPYC)"}]}, "without_a_value": [{"methods": ["PBE+U in our DFT code"], "why": "Our set-up doesn't run it: PBE+U's Hubbard U and elements' energies were fitted to oxides, and don't hold in an alloy."}, {"methods": ["SCAN in VASP"], "why": "Our set-up doesn't run it."}, {"methods": ["r²SCAN-L in VASP"], "why": "Our set-up doesn't run it."}]}